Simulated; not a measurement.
{"formula": "Sr2YbMoO6", "space_group": "P2_1/c", "property": "a calculation that gave no result", "of": {"calculation": "a core-hole calculation", "settings": {"element": "Yb", "functional": "r2scan+u"}}, "method": {"name": "a core-hole calculation in r²SCAN+U, for the crystal as relaxed in r²SCAN+U (U = 2.7 eV on Mo)", "program": "dft"}, "notes": ["The remaining notes are on the crystal's structure and ground state.", "r²SCAN binds trivalent Yb too weakly, by about 0.6 eV for each Yb atom beyond its usual error, and divalent YbCl₂ by 0.4, in our tests against measurement. It also puts Yb's filled 4f levels too high, which narrows the gap of a compound of divalent Yb or closes it.", "Beside the open 4f shell of trivalent Ce, Eu or Yb, the gap in r²SCAN+U usually opens at the 4f levels, and was 4 to 8 times too narrow in our tests on five oxides.", "r²SCAN+U can choose the wrong magnetic order, or give one to a crystal that really has none."], "caution": "The crystal's structure or ground state is in some doubt; see the notes after the results.", "structure": {"cell": {"a": 5.761, "b": 5.788, "c": 9.974, "beta": 124.74}, "sites": [["Sr", "4e", 0.2569, 0.0343, 0.752], ["Yb", "2a", 0, 0, 0], ["Mo", "2d", 0.5, 0, 0.5], ["O", "4e", 0.1894, 0.0174, 0.2632], ["O", "4e", 0.2681, 0.694, 0.0354], ["O", "4e", 0.3421, 0.2229, 0.0401]], "relaxed_in": "r²SCAN+U (U = 2.7 eV on Mo)", "starting_structure": "a calculated one from the Open Quantum Materials Database"}, "ground_state": {"method": "r²SCAN+U", "program": "dft", "energy_above_hull_meV_per_atom": 0, "magnetic_order": "ferrimagnetic"}, "notes_on_the_results": {"notes": ["The electrons did not reach self-consistency.", "The remaining notes are on the crystal's structure and ground state.", "A further run with spin–orbit coupling ended with markedly other moments than the ground state's, which may or may not be the coupling's doing."]}, "run_times": {"this_calculation": ["r²SCAN+U single point (20 atoms, 36 k-points, spin-polarised): 4.0 min on 4 vCPUs (AMD EPYC).", "PBEsol+U DFPT permittivity and Born charges with their ground state, with its SCF unconverged (20 atoms, 108 k-points, spin-polarised): 2.0 min on 16 vCPUs (AMD EPYC).", "PBEsol+U DFPT permittivity and Born charges with their ground state (20 atoms, 108 k-points, 144-point k-mesh for the field's response in a reduced basis, spin-polarised): 12 min on 16 vCPUs (AMD EPYC).", "pydefect, image-charge correction: 2 s on 4 vCPUs (AMD EPYC).", "r²SCAN+U ΔSCF core-level binding energy from a ground state and a core-hole run, with its SCF unconverged (80 atoms, 9 k-points, spin-polarised): 2.1 h on 16 vCPUs (AMD EPYC).", "Together these used 38 vCPU-hours."]}}